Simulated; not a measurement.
{"formula": "MnGa2F6", "space_group": "C2/c", "property": "magnetic ordering temperature, exchange couplings and magnons", "method": {"name": "r²SCAN+U (U = 1.7 eV on Mn) fit to collinear orders' energies, with a classical Monte Carlo", "program": "The DFT code and UppASD 6.0.2", "known_error": "On oxides and fluorides with a U it was mostly too low, and came within a quarter of the measured ordering temperature for 7 of 9 in our first test but only 1 of 11 in a second, where it gave 0.1 to 2 times the measured one, and it was far too high for a ferromagnetic iodide."}, "notes": ["The couplings are from the energies of collinear orders, with the relaxed crystal held. 16 runs were made, in cells of up to 36 atoms. The k-meshes have 18 to 36 points.", "The magnons are from linear spin-wave theory without anisotropy.", "The Curie–Weiss temperature is much rougher than an ordering temperature, and can have the wrong sign where couplings compete.", "A coupling's neighbours are the number of such pairs that an atom of its first site has, on average.", "With the same couplings, quantum spins S would have mean-field and Curie–Weiss temperatures (S + 1)/S times as large as these classical ones.", "With a U the couplings and magnons may still be too strong. Classical spins order too low, which can hide that in the temperature.", "The remaining notes are on the crystal's structure and ground state.", "In our tests on five chlorides and bromides, the gap in r²SCAN with a U was up to 1.5 eV too narrow. We have tested no fluoride, whose gap may be several eV too narrow.", "r²SCAN+U can choose the wrong magnetic order, or give one to a crystal that really has none."], "values": {"neel_temperature_K": 2.5, "mean_field_temperature_K": 3.6, "curie_weiss_temperature_K": -4.6, "model_keeps_the_order": true, "magnon_bandwidth_meV": 0.42, "fastest_magnon_speed_km_per_s": 0.36, "slowest_magnon_speed_km_per_s": 0.09, "mean_spins_with_what_they_induce_μB": {"Mn": 5.0}, "chief_couplings": [{"pair": "Mn–Mn", "distance_Å": 5.09, "neighbours": 2, "spins": "parallel", "J_meV": -0.02}, {"pair": "Mn–Mn", "distance_Å": 5.44, "neighbours": 2, "spins": "parallel", "J_meV": 0.0}, {"pair": "Mn–Mn", "distance_Å": 6.77, "neighbours": 4, "spins": "opposed", "J_meV": -0.19}, {"pair": "Mn–Mn", "distance_Å": 6.86, "neighbours": 2, "spins": "parallel", "J_meV": -0.04}, {"pair": "Mn–Mn", "distance_Å": 7.63, "neighbours": 2, "spins": "opposed", "J_meV": -0.11}, {"pair": "Mn–Mn", "distance_Å": 7.74, "neighbours": 4, "spins": "opposed", "J_meV": -0.02}]}, "structure": {"cell": {"a": 10.929, "b": 7.982, "c": 6.862, "beta": 116.13}, "sites": [["Mn", "4e", 0, 0.2355, 0.25], ["Ga", "8f", 0.2125, 0.1708, 0.8358], ["F", "8f", 0.0713, 0.2527, 0.5903], ["F", "8f", 0.1428, 0.0415, 0.3032], ["F", "8f", 0.1608, 0.3851, 0.2614]], "relaxed_in": "r²SCAN+U (U = 1.7 eV on Mn)", "starting_structure": "a calculated one from the Alexandria database"}, "ground_state": {"method": "r²SCAN+U", "program": "dft", "energy_above_hull_meV_per_atom": 30, "magnetic_order": "antiferromagnetic"}, "notes_on_the_results": {"notes": ["They are fitted to E = −Σ J e·e over pairs of unit vectors, so a positive J favours parallel spins. There are 7 couplings, out to 7.7 Å, which take in those of longer bonds. Of the couplings, 1 is too small to tell from none, and taken as none. The fit misses the energies by 0.00 meV per spin, where those energies span 1.1 meV per spin.", "All of one atom's couplings add up to: Mn +0.93 meV. In such a sum each counts as positive where it favours this order. In the model, parallel spins lie 1.1 meV per spin above this order, with the structure held.", "In the model this order is stable against every small turn, so no spiral, canting or other order lies lower."]}, "run_times": {"this_property": ["r²SCAN+U single point, 14 runs (36 atoms, spin-polarised): from 12 s to 22 s (both of those: 18 k-points) on 16 vCPUs (AMD EPYC), summing to 3.5 min.", "r²SCAN+U single point, 2 runs (18 atoms, 36 k-points, spin-polarised): 19 to 34 s each on 4 vCPUs (AMD EPYC).", "UppASD, classical Heisenberg Monte Carlo temperature scan with the model's ground state and spin waves (4 spins and 32 couplings per cell, supercells of some thousands of spins): 22 s on 16 vCPUs (AMD EPYC).", "Together these used 66 vCPU-minutes."]}}